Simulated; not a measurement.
{"material": "amorphous Si₆₉Al₂₀Zr₁₁ oxynitride with 31% N", "nominal_atomic_percent": {"Al": 7.56, "N": 19.28, "O": 42.91, "Si": 26.09, "Zr": 4.16}, "how_its_cells_were_made": "The learned potential PET-MAD-S 1.6 cooled 6 melts of about 100 atoms (starting temperature 3900 to 4100 K) at 86 to 91 K/ps, with its pressure corrected to DFT's, to 45% of their starting temperature, and then to 300 K in a few ps. VASP, in r²SCAN+rVV10 without spin, then relaxed each glass's atoms and volume at 0 K. Springs kept the hot anions from pairing. So fast a quench leaves more disorder than a real glass has, and the composition may really crystallise or unmix.", "cell": "Number 5 of 6. One cell's values scatter about the glass's.", "atoms_in_the_cell": {"Al": 8, "N": 20, "O": 44, "Si": 27, "Zr": 4}, "structure": {"method": "A learned potential's quench, last relaxed in r²SCAN+rVV10 by our DFT code.", "cubic_cell_side_angstrom": 10.88, "positions_angstrom": {"Al": [[0.14, 8.95, 10.59], [7.03, 4.99, 9.87], [2.29, 1.1, 9.36], [4.0, 4.49, 6.5], [3.82, 3.98, 9.68], [9.34, 2.96, 7.77], [5.33, 7.44, 5.38], [7.31, 9.04, 6.86]], "N": [[1.74, 8.98, 3.09], [0.58, 0.42, 9.57], [8.11, 3.84, 0.1], [3.41, 7.23, 8.67], [3.95, 8.0, 4.29], [7.44, 2.44, 7.62], [7.6, 9.93, 5.26], [5.57, 8.35, 7.11], [4.72, 2.89, 6.92], [9.51, 8.07, 4.58], [7.01, 6.83, 4.87], [3.58, 7.27, 0.72], [5.1, 0.27, 6.06], [8.18, 6.06, 1.77], [9.96, 5.95, 5.65], [3.04, 0.48, 7.72], [10.16, 9.06, 8.92], [2.35, 1.72, 5.62], [3.84, 10.88, 1.78], [0.7, 6.15, 8.04]], "O": [[9.39, 2.73, 6.03], [8.42, 7.66, 7.1], [2.12, 5.15, 1.96], [10.23, 10.43, 3.82], [9.92, 1.71, 0.79], [1.79, 1.36, 0.57], [9.15, 0.62, 7.95], [1.4, 0.78, 2.94], [8.3, 3.78, 2.92], [3.16, 4.69, 8.07], [7.13, 4.18, 5.42], [5.67, 3.78, 9.33], [5.92, 6.2, 9.06], [4.79, 6.06, 6.56], [9.99, 2.74, 9.33], [5.22, 4.47, 2.98], [7.78, 8.47, 0.36], [7.18, 1.67, 4.88], [8.22, 9.57, 2.63], [0.13, 10.2, 1.15], [0.89, 3.63, 3.81], [8.28, 6.31, 9.92], [0.81, 3.87, 6.47], [3.0, 4.3, 5.14], [4.3, 9.42, 9.84], [0.22, 6.22, 3.22], [9.43, 4.76, 7.84], [10.17, 7.44, 0.1], [3.3, 2.4, 9.69], [2.36, 5.28, 10.19], [5.83, 0.21, 3.42], [0.4, 10.83, 6.93], [2.36, 9.8, 5.63], [5.82, 8.47, 2.16], [10.48, 4.36, 1.54], [7.94, 1.24, 10.08], [7.09, 10.17, 8.19], [5.57, 2.21, 1.53], [1.35, 7.42, 5.29], [3.23, 2.64, 2.41], [5.75, 1.12, 8.82], [1.8, 8.69, 10.31], [6.49, 10.69, 0.96], [4.2, 4.44, 0.62]], "Si": [[5.44, 0.6, 1.89], [2.65, 1.17, 1.99], [1.88, 0.22, 6.41], [6.39, 0.26, 4.93], [5.0, 6.96, 7.98], [2.25, 5.97, 8.63], [7.06, 9.29, 1.56], [8.55, 6.99, 5.54], [3.29, 8.18, 10.13], [4.59, 3.42, 1.95], [3.02, 5.71, 0.78], [7.8, 2.78, 5.82], [5.82, 2.63, 8.15], [0.64, 10.22, 2.87], [1.73, 3.32, 5.19], [0.27, 0.81, 0.31], [0.69, 4.78, 2.67], [8.82, 4.48, 1.55], [2.36, 8.52, 4.63], [7.6, 0.83, 8.55], [10.74, 5.11, 6.91], [10.47, 10.62, 8.33], [10.83, 7.0, 4.59], [3.93, 1.48, 6.42], [8.95, 2.43, 10.53], [8.59, 7.08, 0.52], [8.85, 9.56, 4.11]], "Zr": [[4.9, 10.2, 8.07], [7.01, 5.12, 3.62], [3.87, 8.71, 2.31], [9.75, 7.1, 8.68]]}}, "density": {"method": "The volume that VASP's r²SCAN+rVV10 gave after the learned potential's quench.", "known_error": "It was 4% from the measured density (root mean square) in 45 oxide glasses and dense films.", "g_per_cm3": 3.0}, "thermal_conductivity": {"method": "Calculated by the harmonic theory of Allen and Feldman, in r²SCAN+rVV10 without spin, by our plane-wave PAW DFT code. That relaxed the cell's atoms again at its volume, to 0.003 eV/Å, and found its force constants by perturbation theory, at 500 eV and Γ. They were interpolated to 4×4×4 wavevectors, with the long-ranged forces of the Born charges. A mode's diffusivity sums its couplings to the others by the heat flux, and we gave that sum's delta function a Gaussian's standard deviation of 1.5 meV, which is four spacings of the lower half of the modes. The modes have Bose–Einstein statistics, and the structure is frozen at every temperature. Anharmonicity, the long free paths of sound waves, any electrons' heat and a film's interfaces are left out.", "known_error": "It usually reads low, and it failed its check on films. For about 55 bulk oxide glasses at room temperature, it gave a median 0.8 of the measured value, and 0.65 to 1.1 for eight in ten. About a quarter of those were measured as diffusivities, which we multiplied by our own heat capacities. For 19 oxide and nitride films the median was 0.8 too, but that range was 0.5 to 1.6, and it predicted the changes between one laboratory's films no better than assuming none. In–Zn and In–Ga–Zn oxides read 0.45 to 0.75, and no oxide of Hf or Zr could be checked. Other temperatures are nearly unchecked, and the cold values can be much lower still, as Si₃N₄'s was at 100 K.", "at_300_k_w_per_m_k": 0.995, "along_x_y_and_z_at_300_k_w_per_m_k": [1.12, 0.968, 0.895], "by_temperature_w_per_m_k": {"100 K": 0.443, "150 K": 0.649, "200 K": 0.8, "250 K": 0.911, "300 K": 0.995, "400 K": 1.11, "500 K": 1.18, "600 K": 1.23}}, "dielectric_response": {"method": "Perturbation theory in r²SCAN+rVV10 by our DFT code, on a shifted 2×2×2 mesh, with the ions' part from the harmonic modes at Γ. One soft mode can dominate that part in a cell.", "known_error": "These weren't themselves checked against measurements. In 356 oxide cells both constants were a median 2% above those of a method in VASP, whose static constant erred by about 25% against measured oxides. That one was 1.6 to 1.8 times too high for five of nine films with much La or Zr, and only 0.4 to 0.6 of the four highest measured constants, those of Nb₂O₅, SrTa₂O₆, LaLuO₃ and a bismuth borate.", "electronic_dielectric_constant": 3.11, "static_dielectric_constant": 7.19, "mean_born_charges_e": {"Al": 2.83, "N": -2.24, "O": -1.87, "Si": 3.24, "Zr": 4.32}}, "run_times": ["r²SCAN+rVV10 relaxation, perturbation theory with a field and Allen–Feldman sums in our DFT code (103 atoms): 444 s on 16 vCPUs (AMD EPYC)."]}